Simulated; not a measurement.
{"subject": "Segregation of H to the coincidence interface of Mo(110) with Ta-terminated WC-type TaN(0001)", "series": ["Guests at the coincidence interface of Mo(110) with Ta-terminated WC-type TaN(0001), in which the guest changes", "H at the interfaces of Mo (bcc), in which the other material or the faces that meet changes"], "method": "Plane-wave PAW r²SCAN, at a cutoff of 510 eV, with no spin–orbit coupling, zero-point energy or entropy. The periodic cell has 188 sites and one guest for every 1.05 nm² of the interface, 7.7 Å from its images. Its size is fixed, and its second interface, whose atoms are held, is 13.5 Å away across the Mo. The learned potential PET-MAD proposed forms at the interface from 108 starts. r²SCAN relaxed 8 of those forms, mostly the likeliest to be lowest. The perfect crystal, in a cell of 128 sites, was searched likewise. The starts had the guest both on sites and in holes, and an atom that it replaces goes to the perfect crystal. A guest beside a vacancy wasn't tried, and a large one may lie lower there. Nor was it tried on the sites of the TaN or inside that, where it may lie lower. Relaxations ran to 0.015 eV/Å, looser than the program's default, on 3 k-points with a Gaussian smearing of 0.25 eV. Each energy is a single point on 23 k-points, at a smearing of 0.15 eV, with a search for lower electronic states, extrapolated to no smearing. In those the program solves a few k-points and interpolates to the rest, which isn't its default, and the search's trials take a coarser mesh. The other cells' meshes are about as dense. The other methods are such single points on r²SCAN's lowest structures, scaled to their own volume of Mo: PBEsol (480 eV, lengths × 0.9932) and RPBE (480 eV, lengths × 1.008). Neighbours are an element's atoms up to 1.25 times as far as its nearest. A segregation energy is a form's energy less that of the guest's lowest form in the perfect crystal, so a negative one means that the interface binds it. Whether the guest would dissolve or precipitate isn't tested.", "known_errors": "In our tests on 6 cases at interfaces, twice the area moved the lowest segregation energy by 0.04 eV on average (8% of the mean size, and at most 0.11 eV), and the change in the work of separation by 0.07 eV on average (8% of the mean size, and at most 0.18 eV). Harder searches on other potentials found a form over 0.05 eV lower, in the bulk or at the interface, in none of 20 random cases, and on the faces in 4 of 20. None of those tests had a compound wire or SiO2. ", "lab_check": "Too few measurements could be compared to pass or fail our segregation energies at interfaces. Against the only one, a loosely measured enthalpy at Al's interface with Al₂O₃, r²SCAN bound the guest too weakly, by 57% of the measured size.", "clean_interface": {"method": "r²SCAN", "surface_cells_of_wire_and_partner": [15, 14], "angle_between_their_shortest_lattice_vectors_deg": 0.4, "wire_strain_percent": 0, "partner_principal_strains_percent": [1.4, -0.7], "wire_thickness_A": 13.5, "partner_thickness_A": 11.0, "wire_atoms_in_a_full_layer": 15, "wire_atoms_added_at_the_interface": 0, "wires_outer_layers": [{"atoms": 15, "spacing_from_the_partners_first_layer_A": 2.37}], "pairs_across_the_interface": {"Mo-N": {"shortest_A": 3.87}, "Mo-Ta": {"shortest_A": 2.72, "within_3.89_A": {"pairs_per_nm2": 53.2, "mean_A": 3.09}}}, "work_of_separation_J_m2": 5.8, "work_of_parting_one_layer_within_the_wire_J_m2": 6.04, "found_by": "learned potentials' searches over translations and the number of the wire's atoms, with the lowest forms relaxed in r²SCAN. The orientation and termination were chosen, and the interface was kept sharp."}, "in_the_perfect_crystal": [{"form": "interstitial", "r²SCAN": {"nearest_site_of_the_clean_cell_A": 1.76, "guest_to_neighbours_A": {"Mo": [1.83, 1.83, 1.83, 1.83]}, "guest_Voronoi_volume_A3": 8.8, "largest_move_of_the_host_A": 0.07, "guest_Bader_charge_e": -0.56}}], "at_the_interface": [{"form": "interstitial, 0.2 Å from the plane, towards the TaN", "such_places_per_nm2": 0.95, "r²SCAN": {"nearest_site_of_the_clean_cell_A": 1.94, "guest_to_neighbours_A": {"Ta": [1.99, 1.99, 2.07], "Mo": [2.03, 2.1]}, "guest_Voronoi_volume_A3": 9.5, "largest_move_of_the_host_A": 0.07, "guest_Bader_charge_e": -0.65, "segregation_energy_eV": -0.82}}, {"form": "interstitial, 0.2 Å from the plane, towards the TaN", "such_places_per_nm2": 0.95, "r²SCAN": {"nearest_site_of_the_clean_cell_A": 1.94, "guest_to_neighbours_A": {"Ta": [2.0, 2.01, 2.04], "Mo": [2.04, 2.11, 2.52]}, "guest_Voronoi_volume_A3": 9.4, "largest_move_of_the_host_A": 0.09, "guest_Bader_charge_e": -0.65, "segregation_energy_eV": -0.82}}, {"form": "interstitial, 0.2 Å from the plane, towards the TaN", "such_places_per_nm2": 0.95, "r²SCAN": {"nearest_site_of_the_clean_cell_A": 1.84, "guest_to_neighbours_A": {"Ta": [1.96, 1.96, 2.05], "Mo": [1.98, 2.25]}, "guest_Voronoi_volume_A3": 9.6, "largest_move_of_the_host_A": 0.15, "guest_Bader_charge_e": -0.66, "segregation_energy_eV": -0.76}}, {"form": "interstitial, 0.2 Å from the plane, towards the TaN", "such_places_per_nm2": 0.95, "r²SCAN": {"nearest_site_of_the_clean_cell_A": 1.84, "guest_to_neighbours_A": {"Mo": [1.99, 2.21], "Ta": [1.99, 1.99, 2.01]}, "guest_Voronoi_volume_A3": 9.4, "largest_move_of_the_host_A": 0.15, "guest_Bader_charge_e": -0.66, "segregation_energy_eV": -0.75}}, {"form": "interstitial, 0.3 Å from the plane, towards the TaN", "such_places_per_nm2": 0.95, "r²SCAN": {"nearest_site_of_the_clean_cell_A": 1.81, "guest_to_neighbours_A": {"Ta": [1.94, 1.95, 1.96], "Mo": [1.95, 2.4]}, "guest_Voronoi_volume_A3": 9.4, "largest_move_of_the_host_A": 0.15, "guest_Bader_charge_e": -0.69, "segregation_energy_eV": -0.65}}, {"form": "interstitial, 0.5 Å from the plane", "such_places_per_nm2": 0.95, "r²SCAN": {"nearest_site_of_the_clean_cell_A": 1.82, "guest_to_neighbours_A": {"Mo": [1.86, 1.92, 1.94], "Ta": [1.92]}, "guest_Voronoi_volume_A3": 9.7, "largest_move_of_the_host_A": 0.12, "guest_Bader_charge_e": -0.57, "segregation_energy_eV": -0.54}}], "lowest_form": {"segregation_energy_eV": {"r²SCAN": -0.82, "PBEsol": -0.85, "RPBE": -0.75}, "agreement": "The methods agree on the sign. In r²SCAN, PBEsol and RPBE the interface binds the guest. They span 0.10 eV, or 12% of the largest."}, "cohesion": {"method": "The cell is parted between its two materials by 13 Å of vacuum, with a dipole correction, and relaxed. The change in the work of separation is the guest's energy on the faces less that in its lowest form at the interface (Rice and Wang's measure), so a positive one strengthens it and a negative one embrittles it. This is ideal brittle parting, with no plasticity, and it matters only as far as the guest gathers there. r²SCAN relaxed 3 of the potential's forms on the faces. The two materials stay joined at the cell's second interface.", "lab_check": "This sort missed its lab check, of the sign of a guest's effect on adhesion. With the guest in the lowest form that counted on either face, r²SCAN (in some cases r²SCAN+rVV10) had the right sign in 12 of 13 cases where it lowers a measured adhesion, and in 6 of 11 where it raises one (3 of 11 before we found values on oxides' faces unsound, and stopped counting them). With the guest kept on the wire's face those were 9 of 13 and 9 of 11. Most of the measurements are loose, and a bare face can be far more reactive than a real one.", "doubts": ["Some of these results are doubtful; see the notes after them."], "with_the_guest_on_the_face_of_the_wire": {"form": "added, 1.1 Å beyond the outermost plane of the face of Mo", "r²SCAN": {"guest_to_neighbours_A": {"Mo": [1.94, 2.02, 2.02]}, "largest_move_of_the_host_A": 0.04, "guest_Bader_charge_e": -0.5, "change_in_work_function_eV": 0.01, "segregation_energy_eV": -1.4}, "change_in_work_of_separation_eV_per_guest": {"r²SCAN": -0.57, "PBEsol": -0.5, "RPBE": -0.57}, "at_this_coverage": {"r²SCAN": {"J_m2": -0.09, "percent_of_the_clean_work": -1.5}}, "agreement": "The methods agree on the sign. In r²SCAN, PBEsol and RPBE it lowers the work of this parting, which isn't the easiest. They span 0.07 eV, or 12% of the largest."}, "with_the_guest_on_the_face_of_the_other_material": {"form": "added, 1.0 Å beyond the outermost plane of the face of TaN", "r²SCAN": {"guest_to_neighbours_A": {"Ta": [1.99, 1.99, 2.0]}, "largest_move_of_the_host_A": 0.03, "guest_Bader_charge_e": -0.68, "change_in_work_function_eV": -0.01, "segregation_energy_eV": -2.08}, "change_in_work_of_separation_eV_per_guest": {"r²SCAN": -1.25, "PBEsol": -1.12, "RPBE": -1.2}, "at_this_coverage": {"r²SCAN": {"J_m2": -0.19, "percent_of_the_clean_work": -3.3}}, "agreement": "The methods agree on the sign. In r²SCAN, PBEsol and RPBE it lowers the work of separation of the interface. They span 0.13 eV, or 10% of the largest."}, "notes_on_the_results": {"doubts": ["In r²SCAN, on the faces, the cell without the guest is magnetic, which may be an artefact."]}}, "structure": {"about": "The lowest form at the interface, relaxed in r²SCAN, in Å, from the guest outwards. The interface is normal to z.", "cell": [[0.0, 7.718, 0.0], [-13.643, 0.0, 0.0], [-0.869, -1.413, 24.556]], "atoms": "H 0.00 0.00 0.00; Ta 0.33 1.66 1.05; Ta -1.63 -0.54 1.02; Mo -0.07 -1.42 -1.45; Ta 1.33 -1.20 1.05; Mo -0.98 1.17 -1.43; Mo 1.76 1.22 -1.37; N -1.29 1.05 2.50; N 1.63 0.45 2.50; N -0.32 -1.71 2.50; Mo 2.68 -1.33 -1.38; Mo -2.76 -1.43 -1.35; Ta -0.65 -3.29 1.02; Ta 3.26 0.88 1.03; Ta -2.59 2.21 1.01; Mo 0.86 -0.05 -3.63; Mo -1.88 -0.07 -3.60; Mo -3.67 1.18 -1.32; Mo 0.85 3.77 -1.39; N 0.65 3.24 2.50; Ta 0.34 1.56 3.92; N -3.22 -1.18 2.49; Ta -1.61 -0.64 3.91; N 2.61 -2.34 2.48; Ta 1.31 -1.21 3.92; Mo -1.86 3.71 -1.38; Mo -0.05 2.51 -3.62; Ta 2.29 3.70 1.03; Mo -0.97 -2.64 -3.61; Ta -4.53 -0.11 1.01; Ta -3.56 -2.80 1.01; Ta 4.26 -1.93 1.01; Mo 1.77 -2.62 -3.64; Mo 4.50 1.34 -1.39; N 3.59 2.58 2.47; Mo 3.59 -0.02 -3.60; N -4.20 1.54 2.49; Ta -2.58 2.11 3.91; N -2.26 -3.92 2.50; Mo 2.67 2.54 -3.62; Ta 3.27 0.96 3.91; Mo -2.79 2.51 -3.58; N 4.57 -0.20 2.46; Ta -0.64 -3.39 3.91; Mo 3.60 3.87 -1.41; N -1.28 1.01 5.35; N 1.64 0.44 5.35; N -0.31 -1.75 5.35; Mo 5.41 -1.21 -1.36; Mo -3.69 -2.63 -3.57; Mo -5.49 -1.30 -1.31; Mo -4.60 -0.04 -3.55; Mo -0.06 -1.32 -5.83; Ta -4.53 -0.12 3.91; Ta -3.56 -2.86 3.91; Ta 2.29 -3.99 3.91; Mo -0.97 1.25 -5.83; Ta 4.24 -1.81 3.90; Mo -4.58 3.79 -1.32; Ta 5.24 3.02 1.01; Ta -5.49 2.59 1.01; Mo 1.77 1.25 -5.82; N 0.67 3.21 5.35; Ta 6.22 0.28 1.01; Mo 4.51 -2.59 -3.59; N -3.23 -1.21 5.35; N 2.62 -2.34 5.35; Mo 2.69 -1.32 -5.82; Mo -2.79 -1.33 -5.81; N -6.14 -0.72 2.49; Mo -6.41 1.32 -1.32; N -5.17 -3.45 2.49; N 5.55 -2.96 2.47; N 3.59 2.61 5.35; Ta -6.46 -2.43 1.01; N -4.20 1.53 5.35; Ta 0.34 1.56 6.79; Mo 5.42 2.56 -3.57; Mo -3.70 1.25 -5.81; Ta -1.61 -0.64 6.79; Mo 0.85 3.82 -5.83; Ta 1.32 -1.21 6.79; Mo -5.50 2.54 -3.55; N -2.26 -3.95 5.35; N 4.57 -0.16 5.35; Mo -1.88 3.81 -5.82; Ta 5.22 3.14 3.90; Ta -5.50 2.62 3.91; Mo 6.33 -0.02 -3.56; N 6.53 2.02 2.48; Ta 6.19 0.39 3.90; Mo 4.51 1.26 -5.81; Mo 6.32 3.92 -1.33; Ta -2.58 2.11 6.80; Ta 3.27 0.96 6.80; Ta -0.64 -3.40 6.79; Mo -6.41 -2.59 -3.55; Mo 3.60 3.83 -5.82; Ta -6.48 -2.36 3.91; Mo 5.42 -1.31 -5.80; Mo 0.85 -0.03 -8.04; Mo -5.51 -1.32 -5.80; Ta -4.53 -0.13 6.80; N -6.15 -0.70 5.35; Ta -3.56 -2.87 6.80; Ta 2.29 -3.98 6.79; N -5.18 -3.45 5.35; Ta 4.24 -1.81 6.80; N 5.54 -2.92 5.35; Mo -1.88 -0.04 -8.06; Mo -4.60 3.82 -5.80; N -1.28 1.04 8.21; N 1.63 0.46 8.20; N -0.31 -1.71 8.20; Mo -0.06 2.53 -8.05; Mo -0.97 -2.61 -8.06; Mo 1.77 -2.60 -8.04; N 6.52 2.04 5.35; Mo -6.41 1.26 -5.80; Mo 3.60 -0.03 -8.04; N 0.65 3.24 8.20; Mo 2.68 2.54 -8.04; N -3.22 -1.20 8.21; Mo -2.79 2.54 -8.06; N 2.61 -2.33 8.21; Ta 5.22 3.14 6.80; Ta -5.50 2.61 6.80; Ta 6.19 0.38 6.80; Mo -3.70 -2.60 -8.06; Mo -4.60 -0.02 -8.06; N 3.59 2.59 8.22; N -4.19 1.53 8.21; N -2.25 -3.93 8.21; Mo 6.33 3.83 -5.80; N 4.57 -0.19 8.23; Mo 4.51 -2.60 -8.04; Ta -6.48 -2.37 6.80; Ta 0.33 1.64 9.68; Ta 1.31 -1.16 9.67; Ta -1.61 -0.54 9.69; Mo 5.42 2.55 -8.04; Mo -5.50 2.55 -8.06; Mo 6.33 -0.02 -8.04; Ta -0.64 -3.29 9.69; Ta 3.27 0.91 9.68; Ta -2.59 2.18 9.69; N -6.14 -0.73 8.22; N -5.17 -3.46 8.22; Mo -0.05 -1.34 -10.27; N 5.55 -2.96 8.24; Mo -0.97 1.24 -10.28; Mo 1.78 1.24 -10.24; Mo -6.41 -2.59 -8.05; Mo 2.69 -1.32 -10.23; Ta -4.52 -0.15 9.69; N 6.53 2.00 8.23; Ta -3.55 -2.84 9.69; Ta 2.29 -3.98 9.67; Ta 4.25 -1.91 9.68; Mo -2.78 -1.32 -10.31; Mo 0.86 3.81 -10.26; Mo -3.69 1.26 -10.31; Mo -1.88 3.82 -10.29; Mo 4.50 1.28 -10.24; Ta -5.48 2.55 9.69; Ta 5.24 3.02 9.69; Mo 3.59 3.84 -10.23; Ta 6.22 0.26 9.70; Mo 5.41 -1.29 -10.26; Mo -5.50 -1.29 -10.30; Ta -6.45 -2.46 9.70; Mo -4.59 3.85 -10.31; Mo -0.92 1.03 12.09; Mo -6.40 1.28 -10.29; Mo -0.02 -1.51 12.12; Mo 1.80 1.11 12.07; Mo -2.71 -1.52 12.03; Mo 2.72 -1.44 12.06; Mo -3.62 1.09 12.01; Mo 6.33 3.86 -10.28; Mo 0.89 -4.05 12.10; Mo -1.81 -4.12 12.06; Mo 4.55 1.21 12.10; Mo 3.64 -3.98 12.09; Mo -5.46 -1.38 12.01; Mo 5.46 -1.32 12.08; Mo -4.54 -4.01 12.01; Mo -6.37 1.23 12.02; Mo 6.36 -3.89 12.04"}, "run_times": ["relaxations with the learned potential PET-MAD, which propose the guest's sites, 3 runs (128 to 188 atoms): 63 to 587 s each on 16 vCPUs (AMD EPYC, Intel Xeon).", "r²SCAN relaxation, 3 runs (128 to 129 atoms): 151 to 227 s each on 8 vCPUs (AMD EPYC).", "r²SCAN single point, with a search for lower electronic states, in the DFT code, 10 runs (128 to 189 atoms): 35 to 348 s each on one H200.", "PBEsol stresses of the perfect crystal, for its lattice, in the DFT code (1 atoms): 5 s on 16 vCPUs (AMD EPYC).", "PBEsol single point, with a search for lower electronic states, in the DFT code, 6 runs (129 to 189 atoms): 26 to 54 s each on one H200.", "PBEsol single point, with a search for lower electronic states, in the DFT code (128 atoms): 269 s on 16 vCPUs (AMD EPYC).", "RPBE stresses of the perfect crystal, for its lattice, in the DFT code (1 atoms): 4 s on 16 vCPUs (AMD EPYC).", "RPBE single point, with a search for lower electronic states, in the DFT code, 6 runs (129 to 189 atoms): 21 to 70 s each on one H200.", "RPBE single point, with a search for lower electronic states, in the DFT code (128 atoms): 164 s on 16 vCPUs (AMD EPYC).", "r²SCAN relaxation, 9 runs (188 to 189 atoms): 344 to 840 s each on 16 vCPUs (AMD EPYC).", "r²SCAN relaxation, 6 runs (188 to 189 atoms): 14 to 23 s each on one H200.", "r²SCAN single point, with a search for lower electronic states, in the DFT code, 3 runs (188 to 189 atoms): 1,672 to 2,427 s each on 16 vCPUs (AMD EPYC)."]}